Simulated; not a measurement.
{"formula": "Sr4P2O", "space_group": "P2_1/m", "property": "spin–orbit splittings at the band edges", "method": {"name": "r²SCAN with spin–orbit coupling", "program": "dft", "known_error": "In our tests on 11 semiconductors with no atom heavier than tellurium, r²SCAN's split-off energies were typically 5% under the measured ones (in Carrier and Wei, arXiv:cond-mat/0403409), while its gaps are usually too narrow, and its spin splittings have had only one test against measurement (Sakano et al., arXiv:1205.3005)."}, "notes": ["The bands, and so the gap, were made self-consistent with spin–orbit coupling, with no atom moved.", "The crystal has an inversion, which with time reversal keeps every level twofold, so no band's spins are split.", "Coordinates of k are in the reciprocal axes of the conventional cell."], "caution": "The crystal's structure or ground state is in some doubt; see the notes after the results.", "values": {"r²SCAN_gap_without_the_coupling_eV": 0.79, "r²SCAN_gap_with_the_coupling_eV": 0.79, "valence_top_at": "near k = (0.24, 0, 0.02)", "conduction_bottom_at": "Γ", "valence_spin_splitting_meV": 0, "valence_spin_splitting_coefficient_α_eV_Å": 0, "conduction_spin_splitting_meV": 0, "conduction_spin_splitting_coefficient_α_eV_Å": 0}, "structure": {"cell": {"a": 6.968, "b": 6.831, "c": 8.752, "beta": 108.71}, "sites": [["Sr", "2e", 0.0478, 0.25, 0.3606], ["Sr", "2e", 0.0673, 0.25, 0.9191], ["Sr", "4f", 0.486, 0.0068, 0.2518], ["P", "2e", 0.7082, 0.25, 0.0491], ["P", "2e", 0.7629, 0.25, 0.5661], ["O", "2e", 0.25, 0.25, 0.1938]], "relaxed_in": "r²SCAN+rVV10", "starting_structure": "a calculated one from the Alexandria database"}, "ground_state": {"method": "r²SCAN+rVV10", "program": "dft", "energy_above_hull_meV_per_atom": 125, "magnetic_order": "none"}, "notes_on_the_results": {"notes": ["Without the coupling, neither edge is a threefold level that lies clear of the other bands, so no split-off energy is given.", "The remaining notes are on the crystal's structure and ground state.", "The crystal lies 125 meV per atom above another structure of this formula, one from the Materials Project in space group I4/mmm.", "At its size, the gap in r²SCAN+rVV10 is typically 20 to 40% too narrow, by our tests, and can be under half the real one."]}, "run_times": {"this_property": ["r²SCAN single point, 2 runs (14 atoms): 11 s (24 k-points) and 23 s (96 k-points) on 4 vCPUs (Intel Xeon).", "r²SCAN single point with band energies (14 atoms, 60 k-points, bands at 124 k-points): 15 s on 16 vCPUs (Intel Xeon).", "r²SCAN single point with band energies, 2 runs (14 atoms, 60 k-points): 18 s (bands at 10 k-points) and 25 s (bands at 15 k-points) on 4 vCPUs (Intel Xeon).", "r²SCAN+SOC single point with band energies (14 atoms, 36 k-points, with a search for the band edges over many further k-points): 23 s on 16 vCPUs (Intel Xeon).", "Together these used 15 vCPU-minutes."]}}